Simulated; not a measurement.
{"formula": "Ca5(PO4)3F", "space_group": "P6_3/m", "property": "the thermal expansion, the Grüneisen parameter, and the volume and bulk modulus when warm", "method": {"name": "quasi-harmonic phonons, starting from the crystal as relaxed in r²SCAN", "program": "The DFT code; the learned potential PET-OMAD; the learned potential PET-MAD; the learned potential PET-OMat", "settings": {"functional": "PBEsol", "axes": true}, "run_in": "PBEsol", "by_quantity": ["bulk modulus: PBEsol, Reuss's bound at 300 K, on the crystal relaxed again in that", "Grüneisen parameter: PBEsol, quasi-harmonic to first order, at 300 K, on the crystal relaxed again in that", "heat capacity: PBEsol, quasi-harmonic to first order, at constant pressure, with the electrons' part, if any, at 300 K, on the crystal relaxed again in that", "linear thermal expansion: PBEsol, quasi-harmonic to first order, at 300 K, on the crystal relaxed again in that; a mean over directions", "mean linear thermal expansion: PBEsol, quasi-harmonic to first order, on the crystal relaxed again in that; a mean over directions"], "in_general": "Phonons at a few wavevectors are calculated with the crystal pulled and pushed, after relaxing it in the chosen functional. Grüneisen's relation gives the expansion, at the volume of 0 K. Further anharmonicity and magnetic disorder are left out. For 50 simple crystals at 300 K, PBEsol and r²SCAN were typically 5–10% off measurement, and one time in ten a quarter off (Adachi, 2009; Corruccini and Gniewek, 1961; others). The DFT code gives the forces and stresses. Our own scripts take the compliance and the phonons by finite differences, and sum over the modes. Learned potentials, on structures that they relaxed, usually guide the choice of wavevectors and swelling.", "caveats": ["Learned potentials only chose its wavevectors and screened its stability.", "Here the full approximation takes each frequency as a straight line in the strain. In our test on seven cubic crystals, a fifth to a third of its rise over the first-order value came from that simplification.", "This first-order formula was chosen here over the full quasi-harmonic one because it matched measured expansions better, and this crystal may have been among those compared."]}, "caution": "Some of these results are doubtful; see the notes after them.", "values": {"mean_linear_thermal_expansion_at_300_K_by_PBEsol_in_10⁻⁶/K": 11.5, "mean_linear_thermal_expansion_from_300_to_1000_K_by_PBEsol_in_10⁻⁶/K": 13.0, "mean_Grüneisen_parameter_at_300_K_by_PBEsol": 1.25, "thermal_pressure_coefficient_at_300_K_by_PBEsol_in_MPa/K": 2.97, "Reuss_bulk_modulus_at_300_K_by_PBEsol_in_GPa": "83.5 (and 89.8 at 0 K without vibrations)", "heat_capacity_at_constant_pressure_at_300_K_by_PBEsol_in_J/(K·mol_of_atoms)": 18.0, "volume_at_300_K_with_vibrations_by_PBEsol_in_Å³_per_atom": "12.51 (and 12.32 without them)", "mean_linear_thermal_expansion_at_300_K_in_the_full_quasi-harmonic_approximation_by_PBEsol_in_10⁻⁶/K": 12.2, "share_of_the_positive_part_of_the_expansion_at_300_K_that_modes_with_a_negative_Grüneisen_parameter_cancel_by_PBEsol_in_%": 3, "thermal_expansion_along_a_at_300_K_by_PBEsol_in_10⁻⁶/K": 10.5, "thermal_expansion_along_b_at_300_K_by_PBEsol_in_10⁻⁶/K": 10.5, "thermal_expansion_along_c_at_300_K_by_PBEsol_in_10⁻⁶/K": 13.6, "lowest_thermal_expansion_in_any_direction_at_300_K_by_PBEsol_in_10⁻⁶/K": 10.5, "highest_thermal_expansion_in_any_direction_at_300_K_by_PBEsol_in_10⁻⁶/K": 13.6}, "structure": {"cell": {"a": 9.365, "c": 6.869}, "sites": [["Ca", "4f", "1/3", "2/3", 0.0009], ["Ca", "6h", 0.0053, 0.2478, 0.25], ["P", "6h", 0.3986, 0.3686, 0.25], ["O", "6h", 0.1576, 0.6727, 0.25], ["O", "6h", 0.5333, 0.1225, 0.25], ["O", "12i", 0.0856, 0.3415, 0.5696], ["F", "2a", 0, 0, 0.25]], "relaxed_in": "r²SCAN", "starting_structure": "a measured one from the Crystallography Open Database"}, "notes_on_the_results": {"notes": ["Thermal expansion, quasi-harmonic to first order, in the DFT code with PBEsol, after relaxing the crystal again in that method, to 12.32 Å³ per atom. The phonons are frozen waves at 2 special wavevectors, in supercells of up to 84 atoms, with the crystal pulled and pushed by up to 0.8%. As a check, a set that samples the zone more coarsely (one special wavevector, in a supercell of 84 atoms) gives a mean coefficient of 11.7 × 10⁻⁶/K and a mean Grüneisen parameter of 1.28. Along an axis the two sets differ by up to 0.3. Both sets were chosen by the learned potentials PET-OMAD and PET-MAD, which give 13.8 and 10.9 × 10⁻⁶/K for the mean coefficient, on structures that the potentials relaxed and DFT didn't.", "At 300 K the mean linear coefficient is 11.5 × 10⁻⁶/K: 10.5 across c and 13.6 along c. The mean coefficient is 5.8 at 100 K, 10.0 at 200 K, 12.3 at 400 K, 12.7 at 500 K, 13.2 at 700 K and 13.5 at 1000 K, and averages 13.0 from 300 to 1000 K. By 1300 K its length along an axis has changed by over 1.7%, beyond which this first-order theory isn't trusted. At face value, and if the crystal stays solid, it gives 13.6 at 1300 K. The modes and the stiffness are kept as at 0 K, so a real crystal's coefficient usually rises further when hot.", "At 300 K the coefficient is the mean Grüneisen parameter, 1.25, times the heat capacity, 2.38 J/(K cm³), over three times the bulk modulus, 86.1 GPa by Reuss's bound, all at the volume that zero-point motion gives at 0 K. The first two multiply to the thermal pressure coefficient, by which the pressure rises at fixed volume: 2.97 MPa/K. The full quasi-harmonic approximation, which lets the crystal soften as it swells, gives 12.2 × 10⁻⁶/K, and in insulators tends to overshoot. Here the full approximation takes each frequency as a straight line in the strain. In our test on seven cubic crystals, a fifth to a third of its rise over the first-order value came from that simplification.", "The lowest third of the modes, at 145 cm⁻¹ on average and with 44% of their kinetic energy on O, have a Grüneisen parameter of 1.33, and add 5.5 × 10⁻⁶/K to the mean coefficient. For the middle third (308 cm⁻¹, 56% on O) those are 1.54 and 5.5, and for the highest (813 cm⁻¹, 71% on O) 0.34 and 0.5. In the coarser set of wavevectors the parameters differ from these by up to 0.05, and the frequencies by up to 2%. Modes with a negative Grüneisen parameter cancel 3% of what the rest adds. In the coarser set that share is 3%.", "If the cell were held, the thermal pressure would grow by 2.79 across c and 3.76 along c, in MPa/K. The compliances that turn that into strain, at the volume of 0 K, are S₁₁ + S₁₂ = 7.41, S₁₃ = −2.71 and S₃₃ = 7.63 per TPa.", "Zero-point motion changes the static crystal's volume by +0.89%, and warming to 300 K by a further +0.64%, which makes 12.51 Å³ per atom. That takes the bulk modulus from the static crystal's 89.8 GPa to 83.5. The heat capacity at 300 K is 17.8 J/(K·mol of atoms) at constant volume, and 18.0 at constant pressure.", "The calculated modes' frequencies follow, in cm⁻¹ at the volume of 0 K, with each one's Grüneisen parameter under an even pressure in brackets. At M, which stands for 50.0% of the zone: 28 (−6.03), 64 (−0.32), 68 (0.70), 68 (1.67), 72 (1.14), 77 (1.56), 90 (0.39), 98 (1.23), 104 (2.97), 106 (0.17), 110 (0.14), 110 (2.35), 118 (2.71), 118 (2.41), 123 (1.84), 126 (1.03), 128 (−0.31), 129 (2.04), 136 (1.16), 140 (1.77), 141 (0.44), 149 (1.92), 151 (0.97), 156 (0.50), 160 (1.98), 161 (1.70), 164 (1.91), 168 (0.66), 175 (2.09), 177 (1.35), 178 (1.62), 180 (1.29), 186 (1.65), 189 (0.86), 190 (1.33), 196 (1.28), 196 (1.62), 200 (2.29), 201 (1.14), 205 (1.76), 209 (1.97), 214 (1.03), 216 (2.03), 216 (1.74), 220 (1.69), 223 (1.28), 224 (1.32), 233 (1.67), 233 (1.82), 234 (1.69), 242 (1.28), 244 (1.25), 244 (1.98), 246 (1.77), 249 (2.09), 255 (1.78), 262 (1.35), 268 (2.37), 270 (2.28), 271 (2.41), 274 (2.35), 276 (2.09), 279 (2.53), 281 (2.24), 281 (2.31), 290 (2.93), 292 (2.44), 297 (1.34), 309 (1.76), 318 (1.77), 321 (1.46), 353 (1.55), 399 (0.56), 400 (0.63), 403 (0.60), 410 (0.53), 418 (0.64), 422 (0.68), 424 (0.66), 424 (0.55), 436 (0.59), 437 (0.64), 451 (0.66), 454 (0.66), 530 (0.22), 531 (0.23), 532 (0.24), 541 (0.28), 541 (0.30), 544 (0.30), 546 (0.29), 548 (0.33), 548 (0.32), 557 (0.23), 562 (0.26), 566 (0.27), 566 (0.28), 575 (0.32), 578 (0.33), 584 (0.35), 587 (0.32), 588 (0.35), 2 × 925 (0.45), 928 (0.45), 930 (0.45), 2 × 930 (0.46), 998 (0.55), 999 (0.53), 1001 (0.49), 1005 (0.49), 1008 (0.49), 1009 (0.53), 1013 (0.49), 1017 (0.43), 1022 (0.45), 1023 (0.48), 1027 (0.48), 1033 (0.40), 1033 (0.48), 1043 (0.42), 1048 (0.45), 1083 (0.45), 1092 (0.35), 1102 (0.35). At L, which stands for 50.0% of the zone: 2 × 74 (0.18), 2 × 82 (0.35), 2 × 87 (1.76), 2 × 97 (2.61), 2 × 104 (1.27), 2 × 112 (1.72), 2 × 117 (1.53), 2 × 128 (1.19), 2 × 139 (1.86), 2 × 147 (1.07), 2 × 154 (1.80), 2 × 157 (1.32), 2 × 168 (1.16), 2 × 172 (1.50), 2 × 179 (1.52), 2 × 188 (1.25), 2 × 191 (1.86), 2 × 196 (1.99), 2 × 198 (1.86), 2 × 205 (1.71), 2 × 208 (1.75), 2 × 215 (1.96), 2 × 219 (1.47), 2 × 231 (1.60), 2 × 235 (1.72), 2 × 246 (1.73), 2 × 250 (1.33), 2 × 253 (1.75), 2 × 261 (1.78), 2 × 266 (1.83), 2 × 269 (1.83), 2 × 277 (1.68), 2 × 280 (2.09), 2 × 286 (1.87), 2 × 303 (2.42), 2 × 316 (1.90), 2 × 407 (0.54), 2 × 415 (0.57), 2 × 424 (0.62), 2 × 427 (0.66), 2 × 430 (0.63), 2 × 447 (0.67), 2 × 536 (0.25), 2 × 538 (0.25), 2 × 541 (0.28), 2 × 546 (0.27), 2 × 551 (0.27), 2 × 563 (0.32), 2 × 577 (0.33), 2 × 578 (0.34), 2 × 581 (0.34), 2 × 925 (0.46), 2 × 929 (0.45), 2 × 930 (0.46), 2 × 994 (0.54), 2 × 1000 (0.52), 2 × 1009 (0.51), 2 × 1017 (0.44), 2 × 1024 (0.42), 2 × 1032 (0.43), 2 × 1056 (0.45), 2 × 1062 (0.48), 2 × 1088 (0.39).", "In DFT the crystal is stable at the wavevectors that were calculated, near the volume that zero-point motion gives it, and hasn't been tested elsewhere. It is stable throughout the zone in the learned potentials PET-OMAD, PET-MAD and PET-OMat, on structures that the potentials relaxed and DFT didn't. Left out are defects, melting and other changes of phase, and any anharmonicity beyond the modes' shift with strain."]}, "run_times": {"this_calculation": ["PBEsol single point, 35 runs (42 atoms): from 12 s (36 k-points) to 28 s (80 k-points) on 4 vCPUs, summing to 12 min.", "PBEsol single point, 325 runs: from 8 s (42 atoms, 96 k-points) to 87 s (84 atoms, 12 k-points) on 16 vCPUs, summing to 2.0 h.", "PBEsol relaxation (42 atoms, 36 k-points, 7 steps): 12 s on 16 vCPUs (AMD EPYC).", "The learned potential PET-OMAD, relaxation, and quasi-harmonic phonons in supercells (42-atom unit cell): 4.1 min on 16 vCPUs (Intel Xeon).", "The learned potential PET-MAD, relaxation, and quasi-harmonic phonons in supercells (42-atom unit cell): 4.4 min on 16 vCPUs (Intel Xeon).", "The learned potential PET-OMat, relaxation, and quasi-harmonic phonons in supercells (42-atom unit cell): 4.1 min on 16 vCPUs (Intel Xeon).", "Together these used 36 vCPU-hours."]}}